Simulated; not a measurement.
{"formula": "Ti3NbGa2", "space_group": "P4/mmm", "property": "optical response and colour of a metal", "method": {"name": "r²SCAN", "program": "dft", "known_error": "In our tests on 21 metals, its reflectance near 633 nm missed the measured one by 4 percentage points in the median, but by 19 to 28 in copper, TiN and AuAl₂, and in an earlier test by 38 in VN."}, "notes": ["The spectrum is that of independent particles, without local fields or spin–orbit coupling. The free electrons' damping isn't calculated, but taken as 0.1 eV. The transitions between bands are smeared by 0.1 eV, and their lifetimes, which would smooth peaks and dips, are left out.", "A reflectance is a flat surface's at normal incidence, and the colour is that of its mirror reflection in daylight. They and ε are means over polarisations. The film is free-standing and has that mean ε, and the sunlight is AM1.5G. The sphere is far smaller than the wavelength, and a value for a range is a mean over photon energy.", "These are the figures of the magnetic order that is given, and can change much with that order. The plasma energy and colour can be far off if the moments are false.", "The lowest plasmon is taken as the first energy at which ε₁ rises through zero with an ε₂ under 2, or under 5 if that zero is sharp. The strongest peak of energy loss can lie far higher. Over 8 eV ε₁ often grazes zero, so the plasmon can be many eV wide, and another zero could have counted. Its energy hasn't been tested against measurement.", "The remaining notes are on the crystal's structure and ground state.", "r²SCAN can give a metal moments that are too large, or that the real one lacks, and can choose the wrong order."], "values": {"unscreened_plasma_energy_of_free_electrons_eV": 3.76, "least_unscreened_plasma_energy_over_polarisations_eV": 1.86, "polarisation_of_plasmon_and_onset": "across c", "lowest_plasmon_eV": 17.73, "interband_onset_eV": null, "reflectance_percent": {"450 nm": 49, "550 nm": 56, "633 nm": 58, "650 nm": 58}, "permittivity_at_633_nm": {"ε1": 0.81, "ε2": 28}, "interband_ε2": {"0.5 eV": 39, "0.75 eV": 41, "1 eV": 36, "1.25 eV": 31, "1.5 eV": 27, "2 eV": 27, "3 eV": 16, "5 eV": 12}, "colour_CIELAB": {"L*": 80, "a*": -1, "b*": 6, "C*": 6}, "sunlight_absorbed_by_an_opaque_piece_percent": 42, "daylight_through_a_10_nm_film_percent": 19, "width_of_hyperbolic_range_eV": 0.0, "absorption_of_a_small_sphere_in_water_um2_per_um3": {"400 to 700 nm": 13, "700 to 1350 nm": 4.3}, "mean_interband_ε2_from_800_to_2500_nm": 35}, "structure": {"cell": {"a": 3.286, "c": 9.07}, "sites": [["Ti", "1a", 0, 0, 0], ["Ti", "2g", 0, 0, 0.3285], ["Nb", "1d", 0.5, 0.5, 0.5], ["Ga", "2h", 0.5, 0.5, 0.1706]], "relaxed_in": "r²SCAN", "starting_structure": "a calculated one from the Alexandria database"}, "ground_state": {"method": "r²SCAN", "program": "dft", "energy_above_hull_meV_per_atom": 111, "magnetic_order": "ferromagnetic"}, "notes_on_the_results": {"notes": ["The free electrons' plasma energy is 3.76 eV (4.4 across c and 1.9 along c). The plasmon is given for light polarised across c, where the crystal conducts best. That polarisation's ε₁ first rises through zero at 0.86 eV, but with an ε₂ of 38 that is too damped to count as a plasmon. The lowest zero that is sharp, or has little loss, is the plasmon at 17.73 eV.", "For light polarised across c, the ε₂ of the transitions between bands is already over 1 at 0.3 eV, the lowest energy that is looked at, so no onset is given. A clear window, in which it stays under 1 just above the plasmon, is looked for only where the plasmon lies under 5 eV.", "At 633 nm, by axis, ε is −1.1 + 25i across c and 4.7 + 32i along c.", "The absorption of a small sphere of it in water has no strong, clear peak between 0.5 and 5 eV, but rises to 46 μm² per μm³ by 5 eV. The sphere's plasmon needs ε₁ near −3.5 and a small ε₂.", "From 0.3 eV, the lowest energy that is looked at, to 0.85 eV, ε₁ is negative for one polarisation and positive for another, and that is the widest of several such stretches. But to count as hyperbolic it has to be larger in size than ε₂ in both, and no such range is 0.05 eV wide. Within that stretch it comes nearest at 0.60 eV, where ε is −19 + 39i across c and 26 + 53i along c.", "The remaining notes are on the crystal's structure and ground state.", "The crystal lies 111 meV per atom above another structure of this formula, one built by analogy with a form of Ti₃NbAl₂, in space group P-3m1."]}, "run_times": {"this_property": ["r²SCAN single point with independent-particle optics (6 atoms, 1,024 k-points, 89 bands, k·p interpolation between the k-points, spin-polarised): 2.0 min on 4 vCPUs (Intel Xeon)."]}}